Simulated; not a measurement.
{"formula": "Mn2Ni3Pt3", "space_group": "Pmmm", "property": "magnetic ground state among collinear orders", "method": {"name": "r²SCAN", "program": "dft", "known_error": "On metals of V to Ni other than oxides and halides in our tests, it told rightly whether a magnet has a net moment or is an antiferromagnet in 82 of 96, made strong magnets' net moments 14% too large on average, and gave moments to 13 of 22 that have no magnetic order. Its competing phases and elements may have used any of our builds. Put on one zero, their energies agreed within 0.13 meV per atom in nine of ten, but about one magnetic run in fifty ended in another state."}, "notes": ["The moments are spins alone, and a site's is that within a sphere whose radius is about 0.4 of its atom's shortest bond.", "A label such as Ni1 counts that element's sites, in the structure's order.", "The values with spin–orbit coupling rest on a further run, with no atom moved and the spins started along c. All the others leave it out.", "Moments that are too large can reverse the polarisation's sign, as they do in iron.", "In our tests r²SCAN made most magnetic metals' net moments too large, a few by over half. A weak moment can be several times too large, and even a large one may not be real."], "caution": "Some of these results are doubtful; see the notes after them.", "values": {"magnetic_order": "ferromagnetic", "kind_of_order_is_decided_in_this_method": true, "net_moment_μB_per_formula_unit": 10.76, "magnetisation_T": 1.19, "site_moments_μB": {"Mn": 3.82, "Ni1": 0.84, "Ni2": 0.84, "Ni3": 0.79, "Pt1": 0.29, "Pt2": 0.3}, "spin_polarisation_at_fermi_level_percent": -10, "with_spin_orbit": {"sizes_of_spin_moments_μB": {"Mn": 3.8, "Ni": 0.81, "Pt": 0.29}, "net_spin_moment_μB_per_formula_unit": 10.65}, "without_it_on_the_same_k_points": {"sizes_of_spin_moments_μB": {"Mn": 3.82, "Ni": 0.82, "Pt": 0.3}, "net_spin_moment_μB_per_formula_unit": 10.77}, "list_of_orders": [{"order": "parallel spins", "energy_meV_per_magnetic_atom": 0}, {"order": "spins opposed in none of the Mn–Mn pairs at 3.64 Å, none at 3.69 Å, none at 3.79 Å and all at 3.92 Å", "energy_meV_per_magnetic_atom": 16.0}, {"order": "spins opposed in all of the Mn–Mn pairs at 3.64 Å, none at 3.69 Å, none at 3.79 Å and all at 3.92 Å", "energy_meV_per_magnetic_atom": 61}, {"order": "spins opposed in all of the Mn–Mn pairs at 3.64 Å, none at 3.69 Å, none at 3.79 Å and none at 3.92 Å", "energy_meV_per_magnetic_atom": 63}]}, "structure": {"cell": {"a": 3.694, "b": 3.794, "c": 7.537}, "sites": [["Mn", "2q", 0, 0, 0.2406], ["Ni", "1b", 0.5, 0, 0], ["Ni", "1e", 0, 0.5, 0], ["Ni", "1g", 0, 0.5, 0.5], ["Pt", "1d", 0.5, 0, 0.5], ["Pt", "2t", 0.5, 0.5, 0.24]], "relaxed_in": "r²SCAN", "starting_structure": "a calculated one from the Alexandria database"}, "ground_state": {"method": "r²SCAN", "program": "dft", "energy_above_hull_meV_per_atom": 20}, "notes_on_the_results": {"notes": ["By their coarse meshes of k-points, the list's energies can be several meV off.", "The polarisation is averaged over about 0.1 eV, and is negative since it favours the minority spin.", "This is the lowest state found from 17 collinear starts. The list's distances and energies, per Mn or Ni atom, are from rougher runs with fewer k-points, on the structure relaxed from parallel spins. With the two compared states relaxed and with the full k-points, the best other state lies 13.7 meV per Mn or Ni atom higher. The best other state turns over less often than the simplest orders do, as with two layers up and two down, or unevenly, as with one spin in four. Against parallel spins, the lowest of the simplest lies at +59 meV per Mn or Ni atom with the full k-points. The list leaves out further states, from +64 up."]}}